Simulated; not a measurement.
{"material": "amorphous Dy₀.₈Zn₀.₂O₁.₄ on InP", "family": "amorphous insulators on silicon, germanium and other cubic channels", "design": {"channel": "InP", "host": "Dy", "guest": "Zn", "share": 0.2, "nitrogen": 0}, "what": "one cell of amorphous Dy₀.₈Zn₀.₂O₁.₄", "formula": "Dy36Zn9O63", "method": "Quenched from the melt with the learned potential PET-MAD, which also gave the vibrations, and relaxed with its cell in r²SCAN (our DFT code). The gap with vibrations is from one snapshot, so its difference from the gap at rest is noisy. A gap is at Γ. It passes over one filled level for every 20 anions, and up to as many empty ones that are spread over fewer than ten atoms. The optical permittivity is from r²SCAN in VASP.", "check_against_measurements": {"summary": "This method failed its check, against internal photoemission from one group on 12 channels and photoemission from seven groups on silicon. Between channels, a change in the insulator's conduction edge over the channel's valence edge was 0.68 eV off (root mean square), where 0.5 was allowed and predicting no change gives 0.70. A change of insulator was 0.69 eV off for electrons, against 0.64, and 0.87 for holes, against 0.92. Without silica, both were about twice as far off as predicting no change. Against internal photoemission, the conduction edges of insulators other than silica lay 0.5 eV too low on silicon, on average, and 0.5 eV too high on germanium. Barriers for holes were 0.7 eV too high on average, and Al₂O₃'s and HfO₂'s on silicon 0.9 to 2.3 eV too high. Nine of the alloy channels weren't compared, SiGe among them. The channel's gap, which the barrier for electrons subtracts, is unchecked, as are the density, the permittivity and the bonds.", "properties": {}}, "known_limit": "Where our DFT code holds a lanthanide's 4f shell in the core, it uses pslibrary's PAW files with an added f projector. That projector was set by agreement with VASP, so a repeat in VASP isn't wholly independent.", "caveats": ["The learned potential treated Dy as Y. DFT has Dy with its 4f shell in the core, so the edges leave out any 4f levels.", "By our own rule, a cell is partly crystallised if its cations' strongest Bragg peak is over half a perfect crystal's. Glassy ones have 0.15 to 0.4 of it, and some lie between.", "The hybrid's gaps of these glasses can miss those of real films by about 2 eV either way. Silica's is 9.9 eV against a measured 8.9 (Afanas'ev and Stesmans, 2000)."], "quench_ps": 13.8, "partly_crystallised": false, "density_g_cm3": 7.928, "optical_permittivity_zz": 3.868, "gap_ev": {"r2scan": 3.566, "hse06": 4.616, "dielectric_dependent_pbe0": 5.424, "dielectric_dependent_pbe0_with_vibrations": 5.23}, "cations": {"Dy": {"anions_around": 6.194, "median_bond_angstrom": 2.283}, "Zn": {"anions_around": 4.0, "median_bond_angstrom": 1.957}}, "largest_force_left_ev_angstrom": 0.033, "structure_from_learned_potential": {"lattice_angstrom": [[11.639, 0.0, 0.0], [0.0, 11.639, 0.0], [0.0, 0.0, 11.639]], "sites_fractional": [["O", 0.1144, 0.3366, 0.7107], ["O", 0.3567, 0.3864, 0.9943], ["O", 0.6957, 0.0561, 0.1978], ["Zn", 0.2552, 0.4063, 0.6724], ["O", 0.6458, 0.9549, 0.4301], ["O", 0.4991, 0.8973, 0.6431], ["Dy", 0.4603, 0.2447, 0.882], ["Dy", 0.6825, 0.5282, 0.9007], ["Dy", 0.2335, 0.053, 0.8403], ["O", 0.9457, 0.0213, 0.6048], ["Dy", 0.4713, 0.5071, 0.6224], ["O", 0.9908, 0.08, 0.1321], ["O", 0.0333, 0.3793, 0.989], ["Dy", 0.7231, 0.5805, 0.4114], ["Dy", 0.3363, 0.9791, 0.5857], ["O", 0.6116, 0.1039, 0.8882], ["Dy", 0.5847, 0.0975, 0.6187], ["Zn", 0.826, 0.1626, 0.4214], ["O", 0.4011, 0.7503, 0.1685], ["O", 0.4002, 0.3854, 0.7583], ["Dy", 0.7359, 0.2457, 0.8732], ["Dy", 0.2571, 0.652, 0.4929], ["Dy", 0.8357, 0.745, 0.0312], ["Zn", 0.4885, 0.9889, 0.8248], ["O", 0.8824, 0.013, 0.3679], ["O", 0.1175, 0.2453, 0.4519], ["Dy", 0.312, 0.2671, 0.4095], ["O", 0.3373, 0.4642, 0.2146], ["O", 0.6516, 0.7376, 0.3316], ["O", 0.2918, 0.5895, 0.6883], ["Dy", 0.9795, 0.4005, 0.4185], ["O", 0.4828, 0.2049, 0.0863], ["O", 0.2789, 0.6622, 0.9417], ["O", 0.4188, 0.0109, 0.2519], ["Dy", 0.7542, 0.889, 0.2784], ["O", 0.8212, 0.9421, 0.9688], ["Dy", 0.3986, 0.533, 0.8882], ["O", 0.3442, 0.8359, 0.4605], ["O", 0.0535, 0.0144, 0.8917], ["Dy", 0.3299, 0.1083, 0.1146], ["O", 0.1739, 0.0466, 0.6536], ["O", 0.2015, 0.7011, 0.3033], ["O", 0.8684, 0.5215, 0.3031], ["Dy", 0.0645, 0.1369, 0.3008], ["Dy", 0.5716, 0.6717, 0.1693], ["Dy", 0.1782, 0.7086, 0.7898], ["Dy", 0.0412, 0.186, 0.6213], ["O", 0.8567, 0.5052, 0.5369], ["O", 0.4759, 0.2971, 0.317], ["O", 0.3836, 0.0239, 0.9577], ["Dy", 0.6241, 0.7806, 0.7476], ["O", 0.4475, 0.6194, 0.4649], ["Dy", 0.5347, 0.7987, 0.4719], ["Dy", 0.7411, 0.352, 0.6006], ["O", 0.2032, 0.1904, 0.9812], ["O", 0.689, 0.7371, 0.5708], ["O", 0.9188, 0.8187, 0.6874], ["Zn", 0.0717, 0.9134, 0.6155], ["O", 0.5388, 0.8538, 0.9095], ["O", 0.2665, 0.8706, 0.8164], ["O", 0.067, 0.471, 0.2069], ["O", 0.7979, 0.4153, 0.7892], ["Dy", 0.8954, 0.4166, 0.1364], ["Dy", 0.2897, 0.8759, 0.2819], ["O", 0.421, 0.1162, 0.4852], ["O", 0.6015, 0.359, 0.9427], ["O", 0.6297, 0.2512, 0.7109], ["O", 0.6144, 0.455, 0.5101], ["O", 0.9098, 0.768, 0.4253], ["Zn", 0.3103, 0.6181, 0.2105], ["O", 0.7603, 0.703, 0.8581], ["Dy", 0.644, 0.9812, 0.0236], ["Dy", 0.5007, 0.3858, 0.1284], ["O", 0.7184, 0.9697, 0.6963], ["O", 0.5496, 0.5998, 0.7713], ["Zn", 0.9169, 0.7096, 0.8114], ["O", 0.225, 0.9203, 0.1006], ["O", 0.0195, 0.5924, 0.7524], ["O", 0.2191, 0.2254, 0.2311], ["Zn", 0.8328, 0.1457, 0.1703], ["Dy", 0.5537, 0.1196, 0.3299], ["O", 0.8346, 0.2535, 0.0425], ["O", 0.5334, 0.5667, 0.0204], ["Dy", 0.0229, 0.639, 0.2832], ["O", 0.4061, 0.1023, 0.7353], ["Dy", 0.0461, 0.9125, 0.053], ["O", 0.0799, 0.5642, 0.4552], ["O", 0.6015, 0.51, 0.261], ["O", 0.0088, 0.7628, 0.9399], ["O", 0.8081, 0.5574, 0.0466], ["O", 0.8973, 0.2708, 0.5339], ["Dy", 0.3567, 0.8292, 0.9868], ["Dy", 0.8048, 0.9026, 0.5429], ["Dy", 0.9668, 0.6556, 0.5751], ["Dy", 0.0123, 0.1854, 0.9739], ["O", 0.684, 0.8148, 0.1171], ["Dy", 0.8844, 0.988, 0.7951], ["O", 0.9062, 0.2607, 0.2868], ["Zn", 0.9994, 0.8873, 0.3507], ["O", 0.6749, 0.1913, 0.4763], ["O", 0.942, 0.8063, 0.191], ["O", 0.3264, 0.4175, 0.5157], ["Zn", 0.4946, 0.4562, 0.3788], ["Dy", 0.2019, 0.3734, 0.1033], ["O", 0.1376, 0.7659, 0.5979], ["Dy", 0.9846, 0.4204, 0.8122], ["O", 0.9152, 0.1895, 0.8039], ["O", 0.1366, 0.9693, 0.3498]]}, "structure_after_r2scan": {"lattice_angstrom": [[11.687, 0.005, -0.022], [0.005, 11.448, -0.082], [-0.022, -0.082, 11.658]], "sites_fractional": [["O", 0.1156, 0.3353, 0.7136], ["O", 0.3669, 0.3619, 0.9879], ["O", 0.7012, 0.0568, 0.2044], ["Zn", 0.249, 0.4148, 0.6699], ["O", 0.6461, 0.958, 0.437], ["O", 0.4972, 0.899, 0.6437], ["Dy", 0.4676, 0.2452, 0.8559], ["Dy", 0.6822, 0.5287, 0.9017], ["Dy", 0.2325, 0.054, 0.8443], ["O", 0.9461, 0.0182, 0.6094], ["Dy", 0.4717, 0.5081, 0.6207], ["O", 0.9903, 0.0781, 0.1329], ["O", 0.0311, 0.3793, 0.9871], ["Dy", 0.7259, 0.5817, 0.4117], ["Dy", 0.3346, 0.984, 0.5824], ["O", 0.6102, 0.103, 0.8836], ["Dy", 0.5857, 0.093, 0.6066], ["Zn", 0.8244, 0.1637, 0.4196], ["O", 0.403, 0.7531, 0.1687], ["O", 0.3989, 0.3864, 0.7495], ["Dy", 0.7368, 0.2421, 0.871], ["Dy", 0.2568, 0.6482, 0.4907], ["Dy", 0.8311, 0.7546, 0.0302], ["Zn", 0.4893, 0.9868, 0.8203], ["O", 0.8827, 0.0112, 0.3746], ["O", 0.1161, 0.2462, 0.4525], ["Dy", 0.3104, 0.2707, 0.4121], ["O", 0.3402, 0.466, 0.1933], ["O", 0.6513, 0.7387, 0.3319], ["O", 0.2939, 0.5919, 0.6905], ["Dy", 0.9768, 0.3987, 0.4197], ["O", 0.5111, 0.1857, 0.1241], ["O", 0.2795, 0.656, 0.9456], ["O", 0.4163, 0.0115, 0.2566], ["Dy", 0.7544, 0.891, 0.281], ["O", 0.8106, 0.9509, 0.9688], ["Dy", 0.4005, 0.5262, 0.8906], ["O", 0.3437, 0.834, 0.4607], ["O", 0.052, 0.0101, 0.8937], ["Dy", 0.3379, 0.1119, 0.116], ["O", 0.1742, 0.0448, 0.6575], ["O", 0.202, 0.6985, 0.3016], ["O", 0.8706, 0.5197, 0.3036], ["Dy", 0.068, 0.1389, 0.2984], ["Dy", 0.5719, 0.6721, 0.1691], ["Dy", 0.1786, 0.7044, 0.7928], ["Dy", 0.0419, 0.1846, 0.6199], ["O", 0.8572, 0.5038, 0.5372], ["O", 0.4692, 0.3082, 0.3211], ["O", 0.3892, 0.0319, 0.9565], ["Dy", 0.6257, 0.7811, 0.7474], ["O", 0.4484, 0.6178, 0.4603], ["Dy", 0.5348, 0.8007, 0.4716], ["Dy", 0.7386, 0.3519, 0.6003], ["O", 0.1957, 0.187, 0.9912], ["O", 0.6869, 0.7348, 0.57], ["O", 0.9168, 0.8146, 0.6901], ["Zn", 0.0717, 0.9104, 0.6194], ["O", 0.5376, 0.8526, 0.9102], ["O", 0.2627, 0.8688, 0.8281], ["O", 0.0681, 0.4724, 0.2007], ["O", 0.7935, 0.4133, 0.7882], ["Dy", 0.8955, 0.4204, 0.1343], ["Dy", 0.2899, 0.8758, 0.2833], ["O", 0.4189, 0.1212, 0.4844], ["O", 0.6033, 0.3554, 0.943], ["O", 0.6206, 0.2518, 0.7098], ["O", 0.6165, 0.4585, 0.5101], ["O", 0.9103, 0.7643, 0.4267], ["Zn", 0.3059, 0.6202, 0.1993], ["O", 0.7599, 0.7047, 0.8577], ["Dy", 0.6342, 0.9922, 0.0302], ["Dy", 0.5062, 0.3802, 0.1263], ["O", 0.7183, 0.9696, 0.6947], ["O", 0.5476, 0.5987, 0.7734], ["Zn", 0.9172, 0.704, 0.8144], ["O", 0.2317, 0.925, 0.1006], ["O", 0.0208, 0.5878, 0.7533], ["O", 0.2221, 0.2286, 0.2325], ["Zn", 0.8339, 0.1472, 0.1696], ["Dy", 0.5517, 0.1307, 0.317], ["O", 0.8321, 0.2546, 0.0414], ["O", 0.5322, 0.5638, 0.0197], ["Dy", 0.0227, 0.6388, 0.2836], ["O", 0.4021, 0.1009, 0.7319], ["Dy", 0.0531, 0.9108, 0.0562], ["O", 0.08, 0.5632, 0.4535], ["O", 0.6073, 0.5067, 0.257], ["O", 0.0054, 0.7625, 0.9436], ["O", 0.8048, 0.5626, 0.0477], ["O", 0.8964, 0.2691, 0.5368], ["Dy", 0.3605, 0.8288, 0.9875], ["Dy", 0.8065, 0.9009, 0.543], ["Dy", 0.9689, 0.6537, 0.5768], ["Dy", 0.008, 0.1824, 0.9754], ["O", 0.6791, 0.8202, 0.1188], ["Dy", 0.8833, 0.9839, 0.7969], ["O", 0.9082, 0.2605, 0.2866], ["Zn", 0.9985, 0.8878, 0.3518], ["O", 0.6742, 0.1975, 0.4736], ["O", 0.9408, 0.8094, 0.1922], ["O", 0.3164, 0.4288, 0.5147], ["Zn", 0.4969, 0.4665, 0.3758], ["Dy", 0.2023, 0.3693, 0.0972], ["O", 0.1396, 0.762, 0.6023], ["Dy", 0.9805, 0.4143, 0.8118], ["O", 0.9175, 0.1914, 0.803], ["O", 0.1365, 0.9698, 0.3488]]}, "run_times": ["r²SCAN and HSE06 on the channel's crystal in our DFT code (8 atoms): 28 s on 16 vCPUs (AMD EPYC).", "melt, quench and vibrations of the glass with PET-MAD, 6 runs (108 atoms): 1,653 to 3,353 s each on 4 vCPUs (AMD EPYC).", "r²SCAN relaxation of the glass in our DFT code, 6 runs (108 atoms): 165 to 461 s each on 16 vCPUs (AMD EPYC, Intel Xeon).", "levels of the glass in our DFT code, once with HSE06 and twice with dielectric-dependent PBE0, 6 runs (108 atoms): 249 to 679 s each on 16 vCPUs (AMD EPYC, Intel Xeon).", "melt and quench of the insulator on the channel with PET-MAD, 10 runs (244 atoms): 631 to 1,243 s each on 16 vCPUs (AMD EPYC, Intel Xeon).", "r²SCAN relaxation of the stack in our DFT code, 10 runs (244 atoms): 230 to 444 s each on 16 vCPUs (AMD EPYC, Intel Xeon)."]}